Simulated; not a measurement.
{"formula": "Pt", "space_group": "Fm-3m", "property": "dilute substitutional solute", "of": {"solute": "P"}, "method": {"name": "r²SCAN supercell, relaxed in a fixed cell and corrected for its strain", "program": "dft", "known_error": "In pure non-magnetic metals, plain r²SCAN missed 22 measured heats of solution by 0.13 eV on average and up to 0.5, 32 changes of volume by 0.6 Å³ and up to 3.8, with transition metals' the worst, and 18 bindings with a vacancy by 0.07 eV and up to 0.2, and all three heats at saturation were 0.3 to 0.7 eV too high."}, "notes": ["One atom of P took the place of one of Pt in a supercell of 48 atoms that repeats every 9.7 Å, and the atoms were relaxed in the fixed cell.", "No site between the atoms was calculated. Each relaxation kept its starting symmetry, so a lower form with less would have been missed. Zero-point motion and the entropy of vibrations are left out.", "The values leave out spin–orbit coupling."], "caution": "The crystal's structure or ground state is in some doubt; see the notes after the results.", "structure": {"cell": {"a": 3.94}, "sites": [["Pt", "4a", 0, 0, 0]], "relaxed_in": "r²SCAN", "starting_structure": "a measured one from the Crystallography Open Database"}, "values": {"replaces": "Pt", "heat_of_solution_from_its_element_eV": 0.35, "heat_of_solution_at_saturation_eV": 1.91, "change_of_volume_Å3_per_solute_atom": -1.6, "strongest_binding_with_a_neighbouring_vacancy_eV": 1.09}, "ground_state": {"method": "r²SCAN", "program": "dft", "energy_above_hull_meV_per_atom": 0, "magnetic_order": "none"}, "notes_on_the_results": {"notes": ["Its heat of solution is 0.35 eV, counted from black P (space group Cmce; measured enthalpies usually start from red P or else from white P, which lies higher). At saturation the heat is 1.91 eV, with a chemical potential, counted from the element at 0 K, of −1.56 eV for P, in equilibrium with solid Pt₅P₂ from the Materials Project. The higher that is, the less dissolves.", "Relaxing moves the nearest atoms: 12 Pt by 0.03 Å inwards on average. By the cell's stress and the host's bulk modulus, each atom of P would shrink the crystal by 1.6 Å³, or 10% of a mean atom's volume. No moment was put on the solute.", "Its binding energy with a vacancy of Pt at 2.79 Å is 1.09 eV, so they attract. There the P moves 1.39 Å towards the empty site, which is 50% of the way. That is counted from the solute and the vacancy in cells of their own, with every cell corrected for its strain.", "The remaining notes are on the crystal's structure and ground state.", "Learned potentials relaxed some other structures of this formula and put them higher, and DFT didn't calculate them, so one may still be lower."]}, "run_times": {"this_property": ["Choice of a supercell: 4 s on 16 vCPUs (AMD EPYC).", "r²SCAN single point, 3 runs (1 atom, 10,080 k-points): 39 to 46 s each on 4 vCPUs (AMD EPYC), summing to 2.1 min.", "r²SCAN single point, 6 runs: from 70 s (47 atoms, 3×3×3 k-mesh, spin-polarised) to 4.6 min (47 atoms, 210 k-points) on 16 vCPUs (AMD EPYC), summing to 16 min.", "r²SCAN relaxation in a fixed cell, 6 runs (3×3×3 k-mesh): from 29 s (48 atoms, 4 steps) to 2.5 min (47 atoms, 11 steps) on 16 vCPUs (AMD EPYC), summing to 6.3 min.", "Together these used 6.0 vCPU-hours.", "Its runs, timed or not, include those on the perfect crystal, but not any shared ones behind its elements' energies and its competing phases."]}}